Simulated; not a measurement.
{"formula": "Ca5Al2Sb6", "space_group": "Pbam", "property": "Bader charges", "method": {"name": "r²SCAN+rVV10, with Bader's analysis of the density", "program": "our DFT code", "known_error": "In our tests on over 100 crystals, our DFT code's and VASP's mean charges of an element differed by 0.01 e in the median, and by about 0.3 e at most, in perchlorates, where our DFT code's match a calculation with all the electrons."}, "notes": ["Sites are numbered by element in the order of the structure's list, and are given only where an element's atoms differ by 0.05 e or more.", "A Bader charge is not an oxidation state: in a salt it's usually smaller, and in an alloy it also counts how the atoms share the space.", "Our own script averages the atoms' charges, and gives any maximum of the density on a bond between two like atoms of a non-metal or metalloid to those atoms.", "The values leave out spin–orbit coupling."], "caution": "The crystal's structure or ground state is in some doubt; see the notes after the results.", "structure": {"cell": {"a": 12.033, "b": 14.018, "c": 4.456}, "sites": [["Ca", "2a", 0, 0, 0], ["Ca", "4g", 0.0922, 0.2477, 0], ["Ca", "4g", 0.1742, 0.513, 0], ["Al", "4h", 0.169, 0.7117, 0.5], ["Sb", "4g", 0.1612, 0.8212, 0], ["Sb", "4h", 0.0241, 0.4002, 0.5], ["Sb", "4h", 0.1562, 0.0939, 0.5]], "relaxed_in": "r²SCAN+rVV10", "starting_structure": "a calculated one from the Materials Project"}, "values": {"mean_charges_e": {"Ca": 1.41, "Al": 1.6, "Sb": -1.71}, "charges_of_unlike_sites_e": {"Sb1": -1.81, "Sb2": -1.38, "Sb3": -1.93}, "mean_basin_volumes_Å3": {"Ca": 14.9, "Al": 11.2, "Sb": 46.4}}, "ground_state": {"method": "r²SCAN+rVV10", "program": "our DFT code", "energy_above_hull_meV_per_atom": 0, "magnetic_order": "none"}, "notes_on_the_results": {"notes": ["The remaining notes are on the crystal's structure and ground state.", "The ground state's band edges weren't searched for again with spin–orbit coupling, so its gap with that may be too wide.", "In r²SCAN+rVV10, a gap as narrow as this crystal's is often half the real one, or less."]}, "run_times": {"this_property": ["Our DFT code, r²SCAN+rVV10 single point with Bader charges (26 atoms, 81 k-points): 26 s on 16 vCPUs (AMD EPYC)."]}}